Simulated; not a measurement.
{"formula": "KIO3", "space_group": "R3m", "property": "the electronic and static permittivities, Born charges and optical vibrations at Γ", "method": {"name": "the dielectric response, starting from the crystal as relaxed in PBE", "program": "our DFT code", "run_in": "PBE", "as_run": ["Our DFT code calculated the response to a field and the vibrations at Γ by perturbation theory in PBE, for the relaxed crystal."], "by_quantity": ["birefringence: PBE, of the electrons alone, at long wavelengths; in size", "refractive index: PBE, of the electrons alone, at long wavelengths"], "in_general": "Perturbation theory gives the electronic permittivity and, except in most magnets, the Born charges. Where it can't take the ground state's functional, another stands in. Harmonic vibrations give the ions' part. Against measurements, r²SCAN's electronic permittivity was typically 5% off (HSE06's 2%), at worst 31% high or 66% low, and the top frequency 3%. Across 120 crystals, r²SCAN's static permittivity was typically 4% off below 20, and 21% above. Our DFT code gives the electrons' response and force constants. A repeat uses VASP. Our own scripts take slopes where runs give only forces or Berry phases, impose symmetry and sum rules, find the modes, and apply Gonze and Lee's formulas.", "caveats": ["At room temperature the crystal is triclinic, so a measurement may be of that form and not of this one."]}, "notes": ["Our DFT code calculated the response to a field and the vibrations at Γ by perturbation theory in PBE, for the relaxed crystal."], "structure": {"cell": {"a": 6.297, "c": 8.329}, "sites": [["K", "3a", 0, 0, 0], ["I", "3a", 0, 0, 0.5143], ["O", "9b", 0.1499, 0.8501, 0.4129]], "relaxed_in": "PBE", "starting_structure": "a calculated one from the Materials Project"}, "values": {"electronic_permittivity": 3.45, "static_permittivity": 9.3, "refractive_index": 1.857, "birefringence": 0.128, "lowest_optical_vibration_at_Γ_in_cm⁻¹": 83, "highest_vibration_at_Γ_without_the_longitudinal_shift_in_cm⁻¹": 710, "highest_vibration_at_Γ_with_the_longitudinal_shift_in_cm⁻¹": 765}, "notes_on_the_results": {"notes": ["Electronic permittivity ε∞, with the ions held: 3.60 in the plane of a and b and 3.13 along c, with a mean of 3.45. Well below the gap and above the vibrations, the mean gives a refractive index of 1.857, and the birefringence is 0.128, with the lower index for a field along c.", "Born charges in e, as means over directions: K +1.24, I +3.50 (principal values +2.70, +3.90 and +3.90), O −1.58 (principal values −2.94, −0.92 and −0.89). For a shift and a field along c they are +1.18, +2.70 and −1.29.", "Static permittivity, with the ions free and the cell held: 10.3 in the plane of a and b and 7.21 along c, with a mean of 9.28. Of the 5.83 that the ions add to the mean, 3.52 comes from the vibration at 83 cm⁻¹ (kinetic energy 80% K and 11% O), 0.99 from that at 88 cm⁻¹ (82% K and 13% I) and 0.63 from that at 679 cm⁻¹ (87% O and 13% I). The polar vibrations' mean frequency, weighted by what each adds and taken over inverse squares, is 94 cm⁻¹.", "Optical vibrations at Γ, without the longitudinal shift, in cm⁻¹: 83* (×2), 86, 88*, 156* (×2), 272* (×2), 318*, 679* (×2), 710*. Those marked * are infrared-active. The lowest one's kinetic energy is 80% K and 11% O, and the highest one's 92% O. With the field that a long polar wave brings, the highest frequency in any direction is 765 cm⁻¹, and that vibration's kinetic energy is 86% O and 13% I."]}, "run_times": {"this_calculation": ["Our DFT code, PBE DFPT Γ-point phonons, permittivity and Born charges with their ground state (5 atoms, 175 k-points, 288-point k-mesh for the field's response in a reduced basis): 2.9 min on 4 vCPUs (Intel Xeon)."]}}